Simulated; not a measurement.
{"formula": "MnSiO3", "space_group": "C2/c", "property": "the elastic constants, and the bulk, shear and Young's moduli", "method": {"name": "small strains, starting from the crystal as relaxed in rev-vdW-DF2", "program": "VASP 6.6.1", "run_in": "rev-vdW-DF2", "as_run": ["VASP strained the relaxed crystal, in rev-vdW-DF2."], "by_quantity": ["bulk modulus: rev-vdW-DF2, Hill's mean"], "in_general": "The cell is strained slightly along each independent direction, its atoms are relaxed, and the elastic constants are read from the stresses, in the ground state's own method and magnetic order. The moduli are Hill's means for a dense polycrystal at 0 K. They say how a perfect crystal gives at first, and nothing of when it yields or breaks. Our DFT code, VASP or ABINIT gives the forces and stresses, and our own scripts fit the constants to them. Outside our DFT code they also relax the atoms, and they correct VASP's stress for its cutoff."}, "notes": ["VASP strained the relaxed crystal, in rev-vdW-DF2."], "values": {"bulk_modulus_in_GPa": 83, "shear_modulus_in_GPa": 40, "Young's_modulus_in_GPa": 104}, "structure": {"cell": {"a": 9.914, "b": 9.386, "c": 5.326, "beta": 109.58}, "sites": [["Mn", "4e", 0, 0.1108, 0.25], ["Mn", "4e", 0, 0.7579, 0.25], ["Si", "8f", 0.1989, 0.4168, 0.2354], ["O", "8f", 0.1252, 0.0838, 0.6549], ["O", "8f", 0.125, 0.2636, 0.1313], ["O", "8f", 0.1445, 0.4716, 0.4802]], "relaxed_in": "rev-vdW-DF2", "starting_structure": "a measured one from the Crystallography Open Database"}, "notes_on_the_results": {"notes": ["Elastic constants in GPa (atoms relaxed under strains of about 1%, x along a and y in the plane of a and b): C₁₁ = 126, C₁₂ = 53.2, C₁₃ = 58.8, C₂₂ = 112, C₂₃ = 82.2, C₃₃ = 234, C₄₄ = 52.2, C₅₅ = 32.1, C₆₆ = 39.2, C₁₅ = 20.5, C₂₅ = 20.7, C₃₅ = 24.9, C₄₆ = 4.3.", "A polycrystal, by Hill's mean: bulk modulus 83.3 GPa, shear modulus 40.3 GPa, Young's modulus 104 GPa, Poisson's ratio 0.29."]}, "run_times": {"this_calculation": ["The learned potential PET-OMat, finite-difference Hessian to precondition DFT's relaxation, 9 runs (40 atoms): 14 to 25 s each on 4 vCPUs (AMD EPYC), summing to 2.9 min.", "VASP, rev-vdW-DF2 relaxation in a fixed cell for the elastic constants, 9 runs (40 atoms, 45 k-points, spin-polarised): from 15 min (2 steps) to 52 min (5 steps) on 32 vCPUs, summing to 5.1 h.", "Together these used 162 vCPU-hours."]}}